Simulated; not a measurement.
{"formula": "AlZr4N3", "space_group": "P6_3/mmc", "property": "surface energy and work function", "of": {"face": "(1 0 -1 0)", "termination": "Al (out of AlZr2N2), with 2 Zr (out of Zr4N2) at 0.93 Å, 2 N (out of AlZr2N2) at 1.87 Å, AlZr2 (out of AlZr2N2) at 2.80 Å, Zr2N2 (out of Zr4N2) at 3.74 Å, Zr2N2 (out of AlZr2N2) at 4.67 Å and AlZr2N2 at 5.61 Å beneath it as cut"}, "method": {"name": "r²SCAN on a slab", "program": "dft", "known_error": "In our r²SCAN tests, work functions were 0.2 eV too low on average and up to 0.7 (37 faces of 16 crystals), and five elements' mean surface energies within 21% of measurement; compounds' are untested."}, "notes": ["The surface stress is rough: in our test on one face of a metal, it went from 0.8 to 1.9 N/m with the mesh and the thickness.", "The cut isn't flat, but goes round some atoms.", "The cut breaks 34.5 Zr–Zr (3.18 to 3.32 Å), 14.8 Zr–N (2.26 to 2.32 Å), 4.9 Al–Al (3.24 Å) and 4.9 Al–Zr (2.98 Å) bonds per nm², for the two new faces together.", "The slab is bare and stoichiometric. A learned potential (PET-OMat) chose its cut and starting positions, from which r²SCAN relaxed it. A reconstruction may have been missed, and no other thickness was tried."], "structure": {"cell": {"a": 3.238, "c": 25.047}, "sites": [["Al", "2c", "1/3", "2/3", 0.25], ["Zr", "4e", 0, 0, 0.1572], ["Zr", "4f", "1/3", "2/3", 0.0547], ["N", "2a", 0, 0, 0], ["N", "4f", "1/3", "2/3", 0.6053]], "relaxed_in": "r²SCAN", "starting_structure": "a calculated one from the Open Quantum Materials Database", "slab": {"atoms": 64, "thickness_A": 11.2, "surface_cell": {"a": 3.24, "b": 25.05, "gamma": 90.0}}}, "values": {"surface_energy_J_per_m2": 1.78, "work_function_eV": 3.08, "tensile_surface_stress_averaged_over_directions_N_per_m": 1.8, "outer_atoms_move_out_from_slab_middle_A": {"Al": -0.47}}, "ground_state": {"method": "r²SCAN", "program": "dft", "energy_above_hull_meV_per_atom": 22, "magnetic_order": "none"}, "run_times": {"this_property": ["The learned potential PET-OMat, first guess at the structure, which DFT may not use (16 atoms): 9 s on 4 vCPUs (AMD EPYC).", "The learned potential PET-OMat, screening and relaxations of candidate slabs, 4 runs: from 30 s (at most 112 atoms, 1 face) to 3.2 min (at most 200 atoms, 4 faces) on 16 vCPUs, summing to 6.6 min.", "r²SCAN relaxation in a fixed cell (64 atoms, 24 k-points, cell with vacuum, 7 steps): 6 s on one H100 GPU.", "r²SCAN single point, 3 runs: from 96 s (16 atoms, 1,224 k-points) to 3.6 min (64 atoms, 51 k-points, cell with vacuum) on 4 vCPUs (Intel Xeon 6975P-C), summing to 8.4 min.", "r²SCAN relaxation in a fixed cell, 2 runs (cell with vacuum): 14 s (16 atoms, 144 k-points, 4 steps) and 3.2 min (64 atoms, 24 k-points, 6 steps) on 16 vCPUs (AMD EPYC).", "r²SCAN single point, 3 runs: from 8 s (16 atoms, 867 k-points) to 3.2 min (64 atoms, 51 k-points, cell with vacuum) on 16 vCPUs (AMD EPYC), summing to 3.5 min.", "Together these used 4.2 vCPU-hours and 6 s of an H100.", "These runs were for 3 cuts of its faces together."]}}